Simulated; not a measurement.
{"formula": "Ce2NbReN6", "space_group": "P2_1/c", "property": "Bader charges", "method": {"name": "r²SCAN, with Bader's analysis of the density", "program": "our DFT code", "known_error": "In our tests on over 100 crystals, our DFT code's and VASP's mean charges of an element differed by 0.01 e in the median, and by about 0.3 e at most, in perchlorates, where our DFT code's match a calculation with all the electrons."}, "notes": ["A Bader charge is not an oxidation state: in a salt it's usually smaller, and in an alloy it also counts how the atoms share the space.", "Our own script averages the atoms' charges, and gives any maximum of the density on a bond between two like atoms of a non-metal or metalloid to those atoms.", "Electrons between the atoms, as in an electride, count as an atom's unless the density has a maximum there.", "The values leave out spin–orbit coupling.", "The remaining notes are on the crystal's structure and ground state.", "r²SCAN leaves the 4f electron of trivalent Ce at the Fermi level, which can make an insulator a metal. A partly filled 4f shell has several states in r²SCAN, and a calculation can end in one that is up to 0.1 eV per atom above the lowest."], "structure": {"cell": {"a": 5.526, "b": 5.626, "c": 9.626, "beta": 125.03}, "sites": [["Ce", "4e", 0.2455, 0.0495, 0.7498], ["Nb", "2a", 0, 0, 0], ["Re", "2d", 0.5, 0, 0.5], ["N", "4e", 0.1609, 0.1935, 0.4582], ["N", "4e", 0.2649, 0.704, 0.457], ["N", "4e", 0.3359, 0.0198, 0.2544]], "relaxed_in": "r²SCAN", "starting_structure": "a calculated one from the Alexandria database"}, "values": {"mean_charges_e": {"Ce": 2.08, "Nb": 2.38, "Re": 2.27, "N": -1.47}, "mean_basin_volumes_Å3": {"Ce": 16.0, "Nb": 9.6, "Re": 10.1, "N": 11.8}}, "ground_state": {"method": "r²SCAN", "program": "our DFT code", "energy_above_hull_meV_per_atom": 31, "magnetic_order": "none"}, "run_times": {"this_property": ["Our DFT code, r²SCAN single point with Bader charges (20 atoms, 350 k-points): 67 s on 16 vCPUs (Intel Xeon)."]}}